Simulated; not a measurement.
{"formula": "MgPd3O6", "space_group": "Cmmm", "property": "infrared spectrum", "method": {"name": "r²SCAN, from the harmonic vibrations at Γ and the Born charges", "program": "dft", "known_error": "In our tests of r²SCAN on 200 measured infrared and Raman lines of 41 crystals, half of the frequencies were within 1.6% and nine in ten within 7%, soft ones worst, but no intensity was compared with a measurement."}, "notes": ["By symmetry, the optical modes are 3Ag + 3B1g + B2g + 2B3g, seen in Raman spectra alone; 4B1u + 6B2u + 6B3u, seen in infrared spectra alone; and 2Au, seen in neither.", "Only a few kinds of bond are examined in naming a mode's motion, so it may also stretch others.", "The lines are at their harmonic, transverse frequencies. Stability away from Γ wasn't calculated. Intensities are areas, averaged over directions and for a mole of the formula as it's written. A relative one has the largest as 100, and is null where symmetry forbids the line. Brackets give the direction of the field that is absorbed. Only the main shares of the kinetic energy are given."], "caution": "The crystal's structure or ground state is in some doubt; see the notes after the results.", "structure": {"cell": {"a": 7.088, "b": 9.879, "c": 3.13}, "sites": [["Mg", "2a", 0, 0, 0], ["Pd", "2b", 0.5, 0, 0], ["Pd", "4f", 0.25, 0.25, 0.5], ["O", "4j", 0, 0.1496, 0.5], ["O", "8p", 0.2104, 0.3734, 0]], "relaxed_in": "r²SCAN", "starting_structure": "a calculated one from the Open Quantum Materials Database"}, "values": {"infrared_active_lines": 16, "strongest_line_cm-1": 601, "its_intensity_km_per_mol": 2105, "total_intensity_km_per_mol": 4760, "highest_polar_longitudinal_frequency_cm-1": 731, "lines": [{"frequency_cm-1": 155, "symmetry": "B3u (∥ a)", "relative_intensity": 4, "raman_active": false, "kinetic_energy": "Mg 81%, Pd 17%"}, {"frequency_cm-1": 156, "symmetry": "Au", "relative_intensity": null, "raman_active": false, "kinetic_energy": "Pd 84%, O 16%"}, {"frequency_cm-1": 160, "symmetry": "B1u (∥ c)", "relative_intensity": 7, "raman_active": false, "kinetic_energy": "Pd 91%"}, {"frequency_cm-1": 169, "symmetry": "B2u (∥ b)", "relative_intensity": 6, "raman_active": false, "kinetic_energy": "Pd 63%, Mg 28%"}, {"frequency_cm-1": 200, "symmetry": "B3u (∥ a)", "relative_intensity": 0, "raman_active": false, "kinetic_energy": "Pd 80%"}, {"frequency_cm-1": 229, "symmetry": "B1u (∥ c)", "relative_intensity": 0, "raman_active": false, "kinetic_energy": "Mg 72%, Pd 17%"}, {"frequency_cm-1": 260, "symmetry": "B3u (∥ a)", "relative_intensity": 0, "raman_active": false, "kinetic_energy": "Pd 85%"}, {"frequency_cm-1": 279, "symmetry": "B2u (∥ b)", "relative_intensity": 6, "raman_active": false, "kinetic_energy": "Mg 50%, Pd 36%"}, {"frequency_cm-1": 292, "symmetry": "B1g", "relative_intensity": null, "raman_active": true, "kinetic_energy": "O 100%"}, {"frequency_cm-1": 305, "symmetry": "B2u (∥ b)", "relative_intensity": 4, "raman_active": false, "kinetic_energy": "Pd 84%"}, {"frequency_cm-1": 319, "symmetry": "B3g", "relative_intensity": null, "raman_active": true, "kinetic_energy": "O 100%"}, {"frequency_cm-1": 370, "symmetry": "Ag", "relative_intensity": null, "raman_active": true, "kinetic_energy": "O 100%"}, {"frequency_cm-1": 406, "symmetry": "B1u (∥ c)", "relative_intensity": 10, "raman_active": false, "kinetic_energy": "O 79%, Mg 18%"}, {"frequency_cm-1": 421, "symmetry": "B2u (∥ b)", "relative_intensity": 3, "raman_active": false, "kinetic_energy": "O 90%"}, {"frequency_cm-1": 483, "symmetry": "Ag", "relative_intensity": null, "raman_active": true, "kinetic_energy": "O 100%"}, {"frequency_cm-1": 503, "symmetry": "B3g", "relative_intensity": null, "raman_active": true, "kinetic_energy": "O 100%", "motion": "stretches Pd–O"}, {"frequency_cm-1": 517, "symmetry": "B2g", "relative_intensity": null, "raman_active": true, "kinetic_energy": "O 100%", "motion": "stretches Pd–O"}, {"frequency_cm-1": 520, "symmetry": "B3u (∥ a)", "relative_intensity": 9, "raman_active": false, "kinetic_energy": "O 74%, Pd 26%"}, {"frequency_cm-1": 532, "symmetry": "B2u (∥ b)", "relative_intensity": 9, "raman_active": false, "kinetic_energy": "O 74%, Pd 26%"}, {"frequency_cm-1": 579, "symmetry": "B1g", "relative_intensity": null, "raman_active": true, "kinetic_energy": "O 100%", "motion": "stretches Pd–O"}, {"frequency_cm-1": 588, "symmetry": "Au", "relative_intensity": null, "raman_active": false, "kinetic_energy": "O 84%, Pd 16%", "motion": "stretches Pd–O"}, {"frequency_cm-1": 594, "symmetry": "B3u (∥ a)", "relative_intensity": 51, "raman_active": false, "kinetic_energy": "O 92%", "motion": "stretches Pd–O"}, {"frequency_cm-1": 601, "symmetry": "B1u (∥ c)", "relative_intensity": 100, "raman_active": false, "kinetic_energy": "O 84%, Pd 16%", "motion": "stretches Pd–O"}, {"frequency_cm-1": 667, "symmetry": "B1g", "relative_intensity": null, "raman_active": true, "kinetic_energy": "O 100%", "motion": "stretches Pd–O"}, {"frequency_cm-1": 695, "symmetry": "B2u (∥ b)", "relative_intensity": 14, "raman_active": false, "kinetic_energy": "O 88%", "motion": "stretches Pd–O"}, {"frequency_cm-1": 716, "symmetry": "Ag", "relative_intensity": null, "raman_active": true, "kinetic_energy": "O 100%", "motion": "stretches Pd–O"}, {"frequency_cm-1": 729, "symmetry": "B3u (∥ a)", "relative_intensity": 3, "raman_active": false, "kinetic_energy": "O 87%", "motion": "stretches Pd–O"}]}, "ground_state": {"method": "r²SCAN", "program": "dft", "energy_above_hull_meV_per_atom": 0, "magnetic_order": "none"}, "notes_on_the_results": {"notes": ["The Born charges, as means over directions and each element's atoms, are 2.14 for Mg, 2.18 for Pd and −1.45 for O. A line's dipole needn't follow from the mean Born charges, since their principal values run from 1.60 to 3.01 for Mg, from −1.14 to 5.63 for Pd and from −2.92 to −0.21 for O.", "The remaining notes are on the crystal's structure and ground state.", "In r²SCAN, a gap as narrow as this crystal's is often half the real one, or less."]}, "run_times": {"this_property": ["r²SCAN DFPT Γ-point phonons, permittivity and Born charges with their ground state (10 atoms, 360 k-points, further k-points of its own for the field's response): 68 s on 16 vCPUs (AMD EPYC)."]}}